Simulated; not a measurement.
{"formula": "Mn2FePt9", "space_group": "P4/mmm", "property": "magnetic moments under pressure", "method": {"name": "r²SCAN, from cells of slightly less and more volume with the shape and atoms relaxed, at 0 K", "program": "dft", "known_error": "In our tests of r²SCAN on three strongly magnetic metals, the net moment's fall with pressure was within 12% of the measured one in two of them, but three times too small in YFe₂, and in 29 crystals whose d ln m/d ln V was 1 or more, another meta-GGA found no magnetic order in half, and typically differed by a factor of two in the rest."}, "notes": ["The values leave out spin–orbit coupling.", "The remaining notes are on the crystal's structure and ground state.", "r²SCAN can give a metal moments that are too large, or that the real one lacks, and can choose the wrong order."], "structure": {"cell": {"a": 3.902, "c": 11.716}, "sites": [["Mn", "2g", 0, 0, 0.3338], ["Fe", "1a", 0, 0, 0], ["Pt", "1c", 0.5, 0.5, 0], ["Pt", "2e", 0, 0.5, 0.5], ["Pt", "2h", 0.5, 0.5, 0.332], ["Pt", "4i", 0, 0.5, 0.1637]], "relaxed_in": "r²SCAN", "starting_structure": "a calculated one from the Alexandria database"}, "values": {"log_moment_slope_with_log_volume": 0.4, "hydrostatic_bulk_modulus_GPa": 235}, "ground_state": {"method": "r²SCAN", "program": "dft", "energy_above_hull_meV_per_atom": 0, "magnetic_order": "ferromagnetic"}, "notes_on_the_results": {"notes": ["With 2% less and more volume (steps of 0.02 in ln V), and the shape and atoms relaxed, in the same magnetic order, the pressure changes by +4.94 and −4.45 GPa, which is a bulk modulus of 235 GPa. Each 1% of volume changes a by 0.33% and c by 0.34%.", "The integral of the spin density's size, which is 1.27 μB per atom, changes by −0.82% when squeezed and by +0.80% when stretched, so d ln m/d ln V is 0.40. The net moment changes by −0.097 and +0.095 μB per formula unit."]}, "run_times": {"this_property": ["r²SCAN relaxation in a fixed cell, 7 runs (12 atoms, 486 k-points, spin-polarised): from 24 s to 47 s (both of those: 3 steps) on 16 vCPUs (Intel Xeon), summing to 3.9 min."]}}